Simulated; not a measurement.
{"formula": "SrRh4As12", "space_group": "Im-3", "property": "optical response and colour of a metal", "method": {"name": "r²SCAN", "program": "dft", "known_error": "In our tests on 21 metals, its reflectance near 633 nm missed the measured one by 4 percentage points in the median, but by 19 to 28 in copper, TiN and AuAl₂, and in an earlier test by 38 in VN."}, "notes": ["The spectrum is that of independent particles, without local fields or spin–orbit coupling. The free electrons' damping isn't calculated, but taken as 0.1 eV. The transitions between bands are smeared by 0.1 eV, and their lifetimes, which would smooth peaks and dips, are left out.", "A reflectance is a flat surface's at normal incidence, and the colour is that of its mirror reflection in daylight. They and ε are means over polarisations. The film is free-standing and has that mean ε, and the sunlight is AM1.5G. The sphere is far smaller than the wavelength, and a value for a range is a mean over photon energy.", "The lowest plasmon is taken as the first energy at which ε₁ rises through zero with an ε₂ under 2, or under 5 if that zero is sharp. The strongest peak of energy loss can lie far higher. Over 8 eV ε₁ often grazes zero, so the plasmon can be many eV wide, and another zero could have counted. Its energy hasn't been tested against measurement."], "values": {"unscreened_plasma_energy_of_free_electrons_eV": 2.13, "lowest_plasmon_eV": 18.32, "interband_onset_eV": null, "reflectance_percent": {"450 nm": 52, "550 nm": 49, "633 nm": 46, "650 nm": 45}, "permittivity_at_633_nm": {"ε1": 23, "ε2": 11}, "interband_ε2": {"0.5 eV": 34, "0.75 eV": 21, "1 eV": 9.8, "1.25 eV": 6.1, "1.5 eV": 5.6, "2 eV": 12, "3 eV": 25, "5 eV": 12}, "colour_CIELAB": {"L*": 75, "a*": -3, "b*": -4, "C*": 5}, "sunlight_absorbed_by_an_opaque_piece_percent": 55, "daylight_through_a_10_nm_film_percent": 21, "absorption_of_a_small_sphere_in_water_um2_per_um3": {"400 to 700 nm": 5.9, "700 to 1350 nm": 4.6}, "mean_interband_ε2_from_800_to_2500_nm": 13}, "structure": {"cell": {"a": 8.604}, "sites": [["Sr", "2a", 0, 0, 0], ["Rh", "8c", 0.25, 0.25, 0.25], ["As", "24g", 0, 0.1478, 0.3503]], "relaxed_in": "r²SCAN", "starting_structure": "a calculated one from the Alexandria database"}, "ground_state": {"method": "r²SCAN", "program": "dft", "energy_above_hull_meV_per_atom": 47, "magnetic_order": "none"}, "notes_on_the_results": {"notes": ["The mean ε₁ first rises through zero at 0.96 eV, but with an ε₂ of 11 that is too damped to count as a plasmon. The lowest zero that is sharp, or has little loss, is the plasmon at 18.32 eV.", "Up to 8 eV, the mean ε₂ of the transitions between bands has a local peak of 27 at 3.2 eV. It is already over 1 at 0.3 eV, the lowest energy that is looked at, so no onset is given. A clear window, in which it stays under 1 just above the plasmon, is looked for only where the plasmon lies under 5 eV.", "Between 0.5 and 5 eV, a small sphere of it in water absorbs with its most prominent peak at 0.98 eV, where its cross-section for each volume is 8.5 μm² per μm³ and ε is 0.69 + 11i. By 5 eV that cross-section has risen further, to 45. The sphere's plasmon needs ε₁ near −3.5 and a small ε₂."]}, "run_times": {"this_property": ["r²SCAN single point with independent-particle optics (17 atoms, 6×6×6 k-mesh, 251 bands, k·p interpolation between the k-points): 82 s on 4 vCPUs (AMD EPYC)."]}}